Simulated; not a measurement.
{"formula": "LiFe(SO4)(OH)", "space_group": "P2_1/c", "property": "altermagnetism and spin splitting", "method": {"name": "r²SCAN+U (U = 2.5 eV on Fe)", "program": "dft", "known_error": "Its classing of a given order agreed with a second analysis for all 137 antiferromagnets in our tests, and r²SCAN overstated the largest splitting by 40% in the one metal that we set against photoemission (Yang et al., arXiv:2405.12575)."}, "notes": ["These values belong to the calculated collinear order, which may well not be the real one, and another order would have others.", "A mean splitting is over a k-mesh with points where symmetry allows no splitting, which in our tests made it typically 5% too low, and can hide most of a small one.", "The remaining notes are on the crystal's structure and ground state.", "In our tests on oxides, the gap in r²SCAN with a U missed measured ones by 0.5 eV on average, and was about as often too wide as too narrow.", "r²SCAN+U can choose the wrong magnetic order, or give one to a crystal that really has none."], "caution": "Some of these results are doubtful; see the notes after them.", "values": {"is_altermagnet": true, "largest_spin_moment_within_a_sphere_μB": 3.45, "wave_type": "d", "mean_splitting_in_the_top_1_eV_of_filled_states_eV": 0.004, "mean_splitting_in_the_bottom_1_eV_of_empty_states_eV": 0.008, "largest_splitting_in_those_filled_states_eV": 0.013, "is_clearly_below_other_sorts_of_order": false, "best_other_order_less_best_altermagnet_meV_per_magnetic_atom": 0.0}, "structure": {"cell": {"a": 9.567, "b": 5.501, "c": 7.393, "beta": 109.41}, "sites": [["Li", "4e", 0.0794, 0.0697, 0.3196], ["Fe", "4e", 0.4442, 0.2371, 0.3723], ["H", "4e", 0.3286, 0.0042, 0.5922], ["S", "4e", 0.2083, 0.5656, 0.5109], ["O", "4e", 0.0949, 0.077, 0.8648], ["O", "4e", 0.1576, 0.6824, 0.0138], ["O", "4e", 0.237, 0.0491, 0.2016], ["O", "4e", 0.3494, 0.5636, 0.4649], ["O", "4e", 0.4273, 0.0755, 0.6258]], "relaxed_in": "r²SCAN+U (U = 2.5 eV on Fe)", "starting_structure": "a measured one from the Crystallography Open Database"}, "ground_state": {"method": "r²SCAN+U", "program": "dft", "energy_above_hull_meV_per_atom": 0, "magnetic_order": "antiferromagnetic"}, "notes_on_the_results": {"notes": ["In the calculated order, spins are parallel out to 3.42 Å, and opposed in all of the Fe–Fe pairs at 3.64 Å and in all at 3.70 Å. The real crystal's pattern can be another.", "It is an altermagnet, of d-wave type. No translation or inversion takes one spin's atoms to the other's, but a twofold screw rotation does. So the two spins' bands are split, with a sign that changes across two surfaces through Γ. Of the orders that were searched, the best that isn't an altermagnet lies within 0.5 meV per Fe of it, which is too close to rank. That compares the best order of each sort on the structure and k-points of the search's rougher runs, and so leaves out what each gains by relaxing. The two oppose about the same shares of the near pairs of spins, so a list of orders by those shares may show them as one. An order that alternates from cell to cell is no altermagnet. For each of the 7 distinct ways to double the cell, the one that is most like this order was also run, with no atom moved from this order's own relaxed structure. The lowest of those, which alternates across the (100) planes, lies within 0.5 meV per Fe of it, which is too close to rank. The energy that is given for the best other order counts the lowest of the doubled cells too.", "The splittings leave out spin–orbit coupling, and are between each band and the same band of the other spin at its k-point. The largest splitting found in the top 1 eV of the filled states is 0.013 eV, between −0.23 and −0.22 eV from the valence top, at a point near k = (0.4, 0.3, −0.23). Bands are paired in order of energy, which understates a splitting where they cross. Here k is in the reciprocal axes of the conventional cell.", "The remaining notes are on the crystal's structure and ground state.", "One compound that might be among its lowest competing phases, Fe₇S₈ (from the Materials Project, space group P3_121, with 45 atoms in its primitive cell), went uncalculated, so the energy above the hull may be too low."]}, "run_times": {"this_property": ["r²SCAN+U single point, 8 runs (spin-polarised): from 52 s to 2.1 min (both of those: 72 atoms, 32 k-points) on 16 vCPUs (AMD EPYC), summing to 11 min."]}}